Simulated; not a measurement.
{"formula": "Ta2AuC", "space_group": "P6_3/mmc", "property": "relaxed structure and formation energy", "method": {"name": "r²SCAN", "program": "our DFT code", "known_error": "On alloys and other crystals with few anions or none in our tests, it missed measured formation enthalpies by 0.05 eV per atom and volumes by 1.5% on average. Its competing phases and elements may have used any of our builds. Put on one zero, their energies agreed within 0.13 meV per atom in nine of ten, but about one magnetic run in fifty ended in another state."}, "notes": ["A learned potential took the relaxation's first steps, and DFT finished it. No distortion of lower symmetry was looked for, except any that an order of spins or orbitals brings, so the crystal may be unstable against one.", "The values with spin–orbit coupling rest on a further run, with no atom moved. All the others leave it out. In our tests on six compounds, our DFT code and VASP differed by 0.01 eV per atom on average in the coupling's effect on the formation energy.", "The hull is built from a list of measured and predicted phases of these elements, in the same method. Most of those were relaxed by a learned potential and then loosely by DFT, which in a few left the potential's cell as it was.", "In our tests the cohesive energies of 22 transition metals missed by 0.4 eV per atom on average, and a compound carries its elements' errors in proportion.", "The states at the Fermi level are averaged over about 0.1 eV.", "The formation energy is relative to bcc Ta, fcc Au and graphite.", "Our list of phases has no other structure of this formula, so none was compared."], "values": {"formation_energy_eV_per_atom": -0.491, "energy_above_hull_meV_per_atom": 33, "cohesive_energy_eV_per_atom": 7.23, "band_gap_eV": 0.0, "states_at_fermi_level_per_eV_per_atom": 0.48, "unenhanced_sommerfeld_coefficient_mJ_per_K2_per_mol_of_atoms": 1.12, "density_g_per_cm3": 16.1, "volume_Å3_per_atom": 14.72, "magnetic_order": "none", "formation_energy_with_spin_orbit_eV_per_atom": -0.508, "band_gap_with_spin_orbit_eV": 0.0, "states_at_fermi_level_with_spin_orbit_per_eV_per_atom": 0.49, "dimensions_of_bonding": 3, "is_polar": false, "nearest_neighbours_Å": {"Ta–C": 2.17, "Ta–Au": 2.89}, "neighbours": {"Ta": "3 C at 2.17 Å, 3 Au at 2.89 Å and 9 Ta (3 at 3.00 and 6 at 3.14 Å)", "Au": "6 Ta at 2.89 Å and 6 Au at 3.14 Å [anticuboctahedron]", "C": "6 Ta at 2.17 Å [CTa₆ octahedron]"}, "lowest_mixture_of_other_formulas": [{"formula": "Ta2C", "space_group": "P-3m1", "share_of_atoms": 0.75, "formation_energy_eV_per_atom": -0.698, "structure_is_from": "the Materials Project"}, {"formula": "Au", "share_of_atoms": 0.25}], "energy_above_that_mixture_meV_per_atom": 33}, "structure": {"cell": {"a": 3.14, "c": 13.8}, "sites": [["Ta", "4f", "1/3", "2/3", 0.5867], ["Au", "2c", "1/3", "2/3", 0.25], ["C", "2a", 0, 0, 0]], "relaxed_in": "r²SCAN", "before_relaxation": {"source": "a calculated one, made by putting other elements into a structure from the Materials Project or the Crystallography Open Database and relaxing it with the learned potential PET-OMat", "space_group": "P6_3/mmc", "cell": {"a": 3.142, "c": 14.005}, "sites": [["Ta", "4f", "1/3", "2/3", 0.5861], ["Au", "2c", "1/3", "2/3", 0.25], ["C", "2a", 0, 0, 0]]}}, "notes_on_the_results": {"notes": ["Through its 3 C, Ta shares edges with 3 Ta, and corners with 9 Ta (Ta–C–Ta 93 to 180°). That count leaves out Au.", "No lower state came from starting with parallel spins."]}, "run_times": {"relaxation_and_ground_state": ["Our DFT code, r²SCAN single point, 5 runs (8 atoms): from 6 s (363 k-points, light settings) to 19 s (1,024 k-points) on 4 vCPUs, summing to 50 s.", "Our DFT code, r²SCAN relaxation (8 atoms, 432 k-points, 5 steps): 26 s on 4 vCPUs (Intel Xeon).", "Our DFT code, r²SCAN single point with band energies (8 atoms, 441 k-points, bands at 164 k-points): 20 s on 4 vCPUs (Intel Xeon).", "Our DFT code, r²SCAN single point with density of states (8 atoms, 243 k-points, 1,944-point k-mesh for the density of states): 15 s on 4 vCPUs (Intel Xeon).", "Our DFT code, r²SCAN+SOC single point with density of states (8 atoms, 243 k-points, 1,944-point k-mesh for the density of states): 14 s on 16 vCPUs (AMD EPYC).", "Together these used 11 vCPU-minutes."]}}